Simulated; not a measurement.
{"formula": "SiAs2", "space_group": "Pnma", "property": "orbital make-up of the electronic states", "method": {"name": "r²SCAN+rVV10, with Löwdin's projections of the states", "program": "our DFT code", "known_error": "In our tests on 61 crystals, our DFT code and VASP agreed within 0.05 eV on a centre and 1 point on a share nine times in ten, but another choice of orbitals often changes a share by 10 to 60% of itself, and typically moves a centre by 0.1 eV, or by 0.3 for an early metal's d and 0.7 for a metal's p."}, "notes": ["Our DFT code projects the states on free atoms' orbitals, made orthogonal by Löwdin's method, and our own script averages over energy, so counts and shares are approximate.", "A shell's centre is the mean energy of the middle 80% of its filled states, over all its element's atoms, and its marks are the means around their 10% and 90% points. Its count includes its share of the bonds, so a formally empty shell has one too.", "Energies are from the valence-band top, and states are counted down to −17 eV. A shell may have gaps between its marks, so its centre is a mean and needn't be a level. Weight in a distant band can pull a mark far out, and the centre too.", "The shares of the highest filled and the lowest empty state are means over any states that are degenerate with them. Those within 0.3 eV can differ, since a flatter band nearby can outweigh that state.", "The rest of the states lies in shells that aren't named, such as most elements' outer s, or in no orbital, as between the atoms."], "caution": "The crystal's structure or ground state is in some doubt; see the notes after the results.", "structure": {"cell": {"a": 6.855, "b": 3.66, "c": 11.218}, "sites": [["Si", "4c", 0.1464, 0.25, 0.0572], ["As", "4c", 0.0243, 0.25, 0.855], ["As", "4c", 0.4915, 0.25, 0.0759]], "relaxed_in": "r²SCAN+rVV10", "starting_structure": "a calculated one from the Alexandria database"}, "values": {"filled_shells": {"Si 3p": {"electrons_per_atom": 2.4, "centre_eV": null, "lower_mark_eV": null, "upper_mark_eV": -1.6}, "As 4s": {"electrons_per_atom": 1.7, "centre_eV": -10.38, "lower_mark_eV": -13.6, "upper_mark_eV": -3.9}, "As 4p": {"electrons_per_atom": 3.4, "centre_eV": -3.23, "lower_mark_eV": -7.8, "upper_mark_eV": -1.1}}, "shares_within_0.3_eV_of_the_valence_band_top_percent": {"As 4p": 79, "As 4s": 10, "Si 3p": 7, "the rest": 4}, "shares_within_0.3_eV_of_the_conduction_band_bottom_percent": {"As 4p": 42, "Si 3p": 18, "As 4s": 7, "the rest": 32}, "shares_of_the_highest_filled_state_percent": {"As 4p": 83, "As 4s": 8, "Si 3p": 5, "the rest": 4}, "shares_of_the_lowest_empty_state_percent": {"As 4p": 50, "Si 3p": 11, "As 4s": 7, "the rest": 31}}, "ground_state": {"method": "r²SCAN+rVV10", "program": "our DFT code", "energy_above_hull_meV_per_atom": 87, "magnetic_order": "none"}, "notes_on_the_results": {"notes": ["Part of Si 3p lies far down, among the s bands, which pull its lower mark down to −12.0 eV, and can pull its centre too, which comes out at −5.08 eV, so neither is given as a value.", "The remaining notes are on the crystal's structure and ground state.", "The crystal lies 87 meV per atom above another structure of this formula, one from the Materials Project in space group Pbam.", "At its size, the gap in r²SCAN+rVV10 is typically 20 to 40% too narrow, by our tests, and can be under half the real one."]}, "run_times": {"this_property": ["Our DFT code, r²SCAN+rVV10 single point with density of states (12 atoms, 84 k-points, 600-point k-mesh for the density of states): 16 s on 16 vCPUs (AMD EPYC)."]}}